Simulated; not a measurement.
{"formula": "BiPaTe4", "space_group": "P2/m", "property": "refractive index and optical absorption", "method": {"name": "r²SCAN with spin–orbit coupling, by independent particles, with the shift that would give HSE06's gap without the coupling, and without excitons, local fields or phonons", "program": "dft", "known_error": "In our tests it missed 15 measured gaps of compounds of Tl, Pb or Bi by 0.4 eV on average, mostly too low, and eight refractive indices were 4% too high."}, "notes": ["Each transition is smeared by 0.1 eV, which limits how well an onset is placed.", "Local fields would lower the index and the absorption most for light polarised perpendicular to its layers. In our tests on four layered semiconductors, that index less the one within the layers was 0.2 to 0.6 too high, so a large birefringence may be half the real one, and a small one many times too small or of the wrong sign. r²SCAN misplaces the f levels of Pa, so the transitions from or to them are unreliable.", "The remaining notes are on the crystal's structure and ground state.", "Few compounds of Pa have been made, so a missing competing phase is likelier than usual.", "Without spin–orbit coupling, the gap in r²SCAN+rVV10 of a compound of Pb, Bi or Po can be far wider than the real one, as it is in PbTe and Bi₂Te₃.", "With spin–orbit coupling a gap in r²SCAN+rVV10 is usually too narrow, so it needn't be nearer the real one than the gap without."], "values": {"refractive_index_at_long_wavelengths": 3.49, "electronic_permittivity": 12.2, "refractive_index_at_589_nm": 4.49, "refractive_index_at_589_nm_by_polarisation": {"nearly perpendicular to the ab plane": 3.7, "along b": 4.62, "at 10° from a": 5.08}, "birefringence_at_long_wavelengths": 0.739, "birefringence_at_589_nm": 1.374, "abbe_number": null, "onset_of_direct_absorption_at_1_per_μm_eV": 1.44, "onset_above_band_gap_eV": 0.26, "onset_of_direct_absorption_at_10_per_μm_eV": 1.73, "direct_absorption_at_589_nm_per_μm": 28, "efficiency_of_an_ideal_solar_cell_0.5_μm_thick_by_direct_absorption_percent": 25.7}, "structure": {"cell": {"a": 7.529, "b": 4.387, "c": 7.292, "beta": 110.31}, "sites": [["Bi", "1a", 0, 0, 0], ["Pa", "1e", 0.5, 0.5, 0], ["Te", "2m", 0.2602, 0, 0.7439], ["Te", "2n", 0.2686, 0.5, 0.2578]], "relaxed_in": "r²SCAN+rVV10", "starting_structure": "a calculated one from the Alexandria database"}, "ground_state": {"method": "r²SCAN+rVV10", "program": "dft", "energy_above_hull_meV_per_atom": 46, "magnetic_order": "none"}, "notes_on_the_results": {"notes": ["Every transition is moved up by 0.55 eV, which without the coupling would make the least direct gap 1.59 eV, as in HSE06. The coupling narrows r²SCAN's least direct gap by 0.29 eV, to 0.74 eV, which the shift makes 1.30 eV. It narrows r²SCAN's band gap by 0.23 eV, and the same change turns the 1.41 eV in HSE06 into 1.17 eV.", "Some polarisation reaches 1 per μm at 1.42 eV, and at 1.51 eV all of them do, a spread of 0.10 eV. The first polarisation lies at 4° from a and the last perpendicular to the ab plane, 87° apart.", "Up to 8 eV, the mean ε₂, smoothed by 0.1 eV, has peaks of 17 at 2.5 eV and 12 at 4.5 eV.", "Light of 589 nm lies above the direct gap, so the index there is the real part of a complex one, which we haven't tested and which can change fast with the wavelength. The mean index doesn't rise from 656 nm to 486, where it is 4.53 and 3.83, so it has no Abbe number.", "Sunlight (AM1.5G) offers 41.2 mA/cm² above the band gap of 1.17 eV, of which a film 500 nm thick on a mirror, with no reflection at its front, absorbs 32.0 by direct transitions. With only the radiative loss of a perfect absorber with that gap, a film's efficiency would be 25.7%.", "Without the coupling, by the same functional and shift, absorption would reach 1 per μm at 1.60 eV, which is 0.19 eV above its band gap of 1.41 eV; the spread between polarisations would be 0.13 eV; at 589 nm the absorption would be 26 per μm and the index 4.26; a film's efficiency would be 25.7%."]}, "run_times": {"this_property": ["r²SCAN single point, 2 runs (6 atoms): 10 s (48 k-points) and 20 s (168 k-points) on 4 vCPUs (Intel Xeon).", "r²SCAN single point with band energies (6 atoms, 96 k-points, bands at 182 k-points): 6 s on 16 vCPUs (AMD EPYC).", "r²SCAN single point with band energies, 3 runs (6 atoms, 96 k-points): from 18 s (bands at 15 k-points) to 38 s (bands at 97 k-points) on 4 vCPUs (Intel Xeon), summing to 76 s.", "HSE06 single point with band energies (6 atoms, 72 k-points, bands at 10 k-points): 95 s on 16 vCPUs (AMD EPYC).", "HSE06 single point (6 atoms, 72 k-points): 65 s on 16 vCPUs (AMD EPYC).", "r²SCAN+SOC single point with band energies (6 atoms, 72 k-points, with a search for the band edges over many further k-points): 7 s on 16 vCPUs (AMD EPYC).", "r²SCAN+SOC single point with independent-particle optics (6 atoms, 252 k-points, 2,016-point k-mesh for the optics, 102 empty bands): 19 min on 32 vCPUs (Intel Xeon).", "r²SCAN single point with independent-particle optics (6 atoms, 252 k-points, 2,016-point k-mesh for the optics, 97 bands): 75 s on 16 vCPUs (Intel Xeon).", "r²SCAN single point with independent-particle optics (6 atoms, 144 k-points, 72-point k-mesh for the optics, 97 bands, k·p interpolation between the k-points): 1.8 min on 4 vCPUs (Intel Xeon).", "Together these used 11 vCPU-hours."]}}